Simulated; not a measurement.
{"material": "amorphous SiO₂/largely crystalline HfO₂ with an oxide layer of 75% Rb and 25% Ge", "family": "dipole layers between amorphous silica and largely crystalline hafnia", "design": {"dopant": "Rb", "codopant": "Ge", "share": 25}, "added_cations_1e14_per_cm2": {"Ge": 1.81, "Rb": 5.44}, "method": "Learned potentials made this structure. NEP89 quenched the two films, and PET-MAD relaxed them, and then, with every mass set to 25 u, melted the middle of the stack at 5000 K, held it at 3200 K for 4.5 ps, cooled it to 1400 K in 9 ps and then to 100 K, and relaxed it. r²SCAN at 500 eV (PAW, Γ point, dipole correction) then relaxed it for up to 12 steps, towards 0.12 eV/Å. Atoms tagged 0 stayed where the potentials put them, and those tagged 2 moved as one body. The undoped stacks' and crystalline oxides' values were calculated beforehand in the DFT code, with the same PAW files. A threshold shift is the vacuum step of a blank, which is the same stack with a layer of HfO₂, less this stack's.", "check_against_measurements": "This method missed its check: for six elements, differences between mean shifts were 0.32 V off, where 0.25 was allowed and predicting no change gives 0.44. That supports a large change's direction, and not its size. The other quantities are unchecked. No measured shift was compared for Ge. No measured shift was compared for Rb.", "limits": "There is no silicon channel, gate metal or fixed charge, and the layer was put at the interface by hand. The potentials have no explicit long-range electrostatics. PET-MAD's energies favour large dipoles more than r²SCAN's do, so it probably exaggerates differences between layers. The slab's free faces can set its gap. The melt's height is fixed by an assumed volume for each oxide, which the added thickness mostly repeats.", "note": "This is one small glass. Its step scatters from glass to glass by 0.6 to 1.2 V, depending on the layer, so only the mean of many is a prediction. A state's shares are as the DFT code divides it among the atoms, and another division would give other shares.", "zero_of_the_shifts": "The blank only adds HfO₂ to HfO₂, which should shift nothing, yet its vacuum step lies 0.26 ± 0.05 V from that of the stack with no layer, for an unknown cause. So the zero of these shifts is unsure by about that much, and those from the blank were mostly more negative than the measured ones.", "threshold_shift_of_all_cells_V": {"mean": -1.638, "standard_error": 0.102, "cells": 123, "mean_from_the_stack_with_no_layer": -1.373}, "r2SCAN": {"vacuum_step_hafnia_less_silica_eV": 0.94, "slab_gap_eV": 2.8, "highest_filled_state_shares": {"O": 0.9, "Si": 0.0, "Hf": 0.06, "Ge": 0.0, "Rb": 0.03}, "lowest_empty_state_shares": {"O": 0.7, "Si": 0.25, "Hf": 0.0, "Ge": 0.0, "Rb": 0.05}, "threshold_shift_V": -1.956, "largest_force_left_eV_per_angstrom": 0.379, "dopants": {"Ge": {"effective_coordination_number": 4.25, "oxygen_bond_angstrom": 1.791, "share_of_its_oxygens_on_Si": 0.22, "share_of_its_oxygens_on_Hf": 0.67}, "Rb": {"effective_coordination_number": 5.75, "oxygen_bond_angstrom": 2.924, "share_of_its_oxygens_on_Si": 0.54, "share_of_its_oxygens_on_Hf": 0.42}}, "Si_O_Si_bridges": 47, "oxygens_on_one_Si": 3, "O_O_bonds": 0}, "structure_from_the_learned_potentials": {"cell_angstrom": [10.5, 10.5, 30.0], "elements": "O Si O O O Si Si Si Si O O Si O O O O Si O O O O O O Si O Si O O O O O Si O O O O Si O O Si O O Si O Si Si O O O Si Si Si Si O Si Si O Si O O O Si Si O O O O O O O O O O Hf O O O Hf Hf Hf O O O Hf O O O O Hf Hf Hf Hf O Hf Hf O O O O O Hf Hf O O O Hf Hf Hf O O O O O O O Hf O O O O O O O Hf O O Hf Hf Hf O O Hf O O O O Hf O O O O O O Hf O O Ge Rb Ge Rb O O Rb Rb Rb O O O Rb", "tags": "100111011111110000011000110101110111101010111000010100011101000001110001222211122121211111112122112221212221222211121112211212122111221122112212111111111111111", "positions_angstrom": [[4.802, 9.931, 12.284], [4.524, 10.298, 6.162], [1.972, 4.996, 6.708], [3.273, 10.43, 10.223], [2.181, 5.091, 11.063], [3.953, 2.779, 12.392], [3.104, 3.962, 7.278], [9.945, 6.373, 12.478], [5.867, 9.035, 11.453], [0.836, 8.61, 10.573], [8.453, 6.175, 13.02], [0.638, 9.04, 12.136], [3.147, 1.381, 12.52], [7.372, 3.337, 10.943], [4.598, 0.019, 7.8], [3.506, 0.895, 5.499], [0.924, 6.164, 7.173], [7.426, 4.479, 6.555], [9.435, 8.549, 8.872], [0.448, 5.12, 12.856], [7.413, 9.441, 11.707], [1.912, 10.171, 7.104], [0.801, 6.593, 8.743], [9.848, 1.529, 6.506], [0.083, 7.793, 12.995], [7.633, 5.131, 14.101], [3.828, 8.836, 5.938], [7.932, 1.352, 12.424], [4.62, 3.964, 6.611], [2.972, 3.812, 13.177], [2.699, 6.418, 13.541], [10.445, 7.551, 9.733], [3.237, 8.404, 8.457], [5.523, 2.548, 12.794], [6.208, 5.247, 13.053], [4.653, 5.68, 10.855], [3.309, 10.423, 11.866], [7.57, 10.186, 7.755], [7.941, 3.559, 13.603], [2.565, 8.672, 6.982], [9.979, 10.209, 12.227], [9.697, 3.078, 6.913], [7.112, 2.771, 12.467], [5.795, 7.602, 12.127], [5.973, 6.073, 11.707], [2.15, 1.126, 6.382], [9.974, 0.565, 7.82], [9.91, 5.659, 6.789], [6.497, 2.114, 7.142], [3.553, 4.659, 10.32], [7.138, 0.727, 6.572], [8.525, 0.101, 11.619], [8.919, 4.444, 7.261], [8.658, 4.427, 8.88], [4.135, 9.626, 9.085], [7.305, 4.489, 9.805], [5.456, 9.083, 9.879], [2.144, 5.226, 12.741], [6.092, 4.233, 8.757], [2.092, 9.603, 12.545], [2.488, 2.455, 7.278], [8.942, 10.105, 8.638], [6.124, 3.7, 7.214], [1.508, 7.546, 6.499], [8.492, 1.073, 5.727], [7.127, 5.896, 10.55], [8.765, 0.411, 10.04], [9.809, 6.548, 10.835], [3.309, 4.565, 8.744], [6.03, 0.002, 5.626], [0.724, 1.404, 5.649], [3.949, 3.159, 10.808], [3.588, 2.692, 22.683], [5.338, 3.808, 22.964], [0.092, 5.218, 22.482], [5.332, 5.179, 24.433], [0.078, 3.799, 19.008], [7.066, 0.043, 20.307], [7.108, 5.459, 20.38], [7.091, 1.225, 24.074], [7.089, 10.468, 22.492], [6.946, 1.52, 18.844], [1.837, 10.429, 24.446], [5.337, 2.729, 19.382], [7.086, 7.942, 22.675], [5.3, 9.369, 20.759], [1.823, 9.294, 20.834], [0.056, 9.422, 18.728], [1.873, 7.977, 19.108], [3.575, 0.223, 20.348], [0.158, 5.355, 20.351], [2.06, 2.906, 18.803], [3.577, 5.219, 22.483], [8.635, 2.933, 19.048], [8.842, 3.807, 22.967], [8.835, 5.182, 24.434], [1.64, 1.267, 20.063], [5.299, 4.112, 20.92], [8.844, 10.429, 24.444], [5.339, 10.43, 24.447], [5.336, 9.06, 22.974], [3.615, 5.486, 20.326], [3.586, 10.468, 22.49], [1.867, 6.568, 20.648], [0.091, 2.692, 22.685], [3.582, 6.47, 24.068], [1.839, 3.809, 22.971], [0.088, 0.053, 20.421], [0.09, 10.47, 22.486], [0.085, 7.944, 22.678], [5.342, 2.372, 24.494], [1.831, 7.622, 24.498], [8.77, 4.025, 20.821], [5.502, 6.591, 20.132], [5.33, 1.34, 20.808], [3.59, 1.223, 24.074], [6.898, 4.048, 18.967], [7.808, 6.262, 18.04], [8.93, 5.431, 15.244], [1.841, 2.372, 24.501], [5.337, 7.62, 24.496], [8.783, 6.563, 20.479], [7.117, 9.023, 18.927], [7.084, 6.472, 24.063], [3.467, 6.819, 18.712], [7.081, 5.218, 22.478], [5.135, 8.174, 18.735], [8.837, 9.06, 22.97], [0.091, 1.221, 24.074], [9.05, 1.268, 20.132], [0.177, 6.751, 18.833], [8.88, 7.913, 18.887], [7.093, 2.693, 22.68], [8.832, 7.622, 24.495], [5.299, 8.201, 16.883], [1.926, 4.085, 20.797], [1.835, 9.06, 22.971], [3.584, 7.943, 22.684], [1.777, 2.839, 16.969], [3.751, 4.123, 18.838], [1.835, 5.18, 24.445], [8.84, 2.373, 24.501], [8.859, 9.285, 20.814], [0.085, 6.474, 24.068], [3.489, 9.402, 18.853], [9.245, 8.232, 16.868], [7.953, 5.098, 16.715], [3.228, 0.169, 16.26], [0.213, 9.175, 16.789], [10.314, 2.445, 15.067], [3.778, 1.576, 18.779], [6.614, 5.139, 15.495], [0.87, 5.622, 16.295], [4.089, 5.97, 15.902], [7.229, 8.451, 15.076], [0.346, 0.004, 15.791], [1.661, 8.22, 17.029], [8.601, 3.519, 17.105], [0.237, 2.982, 10.451]]}, "structure_after_r2SCAN": {"cell_angstrom": [10.5, 10.5, 30.0], "elements": "O Si O O O Si Si Si Si O O Si O O O O Si O O O O O O Si O Si O O O O O Si O O O O Si O O Si O O Si O Si Si O O O Si Si Si Si O Si Si O Si O O O Si Si O O O O O O O O O O Hf O O O Hf Hf Hf O O O Hf O O O O Hf Hf Hf Hf O Hf Hf O O O O O Hf Hf O O O Hf Hf Hf O O O O O O O Hf O O O O O O O Hf O O Hf Hf Hf O O Hf O O O O Hf O O O O O O Hf O O Ge Rb Ge Rb O O Rb Rb Rb O O O Rb", "tags": "100111011111110000011000110101110111101010111000010100011101000001110001222211122121211111112122112221212221222211121112211212122111221122112212111111111111111", "positions_angstrom": [[4.806, 9.94, 12.264], [4.524, 10.298, 6.162], [1.972, 4.996, 6.708], [3.274, 10.441, 10.214], [2.136, 5.001, 10.982], [3.958, 2.778, 12.386], [3.104, 3.962, 7.278], [9.911, 6.331, 12.449], [5.854, 9.013, 11.447], [0.821, 8.6, 10.603], [8.417, 6.042, 12.882], [0.631, 9.016, 12.182], [3.15, 1.382, 12.533], [7.354, 3.296, 10.91], [4.598, 0.019, 7.8], [3.506, 0.895, 5.499], [0.924, 6.164, 7.173], [7.426, 4.479, 6.555], [9.435, 8.549, 8.872], [0.459, 5.106, 12.827], [7.413, 9.389, 11.665], [1.912, 10.171, 7.104], [0.801, 6.593, 8.743], [9.848, 1.529, 6.506], [0.018, 7.761, 12.991], [7.602, 5.067, 14.109], [3.828, 8.836, 5.938], [7.89, 1.3, 12.393], [4.62, 3.964, 6.611], [3.002, 3.868, 13.131], [2.7, 6.54, 13.251], [10.448, 7.553, 9.74], [3.237, 8.404, 8.457], [5.528, 2.557, 12.787], [6.156, 5.265, 13.123], [4.638, 5.602, 10.899], [3.306, 10.426, 11.862], [7.57, 10.186, 7.755], [8.002, 3.541, 13.511], [2.565, 8.672, 6.982], [9.958, 10.184, 12.236], [9.697, 3.078, 6.913], [7.12, 2.738, 12.447], [5.745, 7.584, 12.107], [5.951, 6.048, 11.741], [2.15, 1.126, 6.382], [9.974, 0.565, 7.82], [9.91, 5.659, 6.789], [6.497, 2.114, 7.142], [3.55, 4.599, 10.315], [7.138, 0.727, 6.572], [8.514, 0.059, 11.606], [8.919, 4.444, 7.261], [8.658, 4.427, 8.88], [4.135, 9.626, 9.085], [7.298, 4.48, 9.81], [5.45, 9.069, 9.866], [2.137, 5.25, 12.637], [6.092, 4.233, 8.757], [2.093, 9.6, 12.523], [2.488, 2.455, 7.278], [8.942, 10.105, 8.638], [6.124, 3.7, 7.214], [1.508, 7.546, 6.499], [8.492, 1.073, 5.727], [7.089, 5.874, 10.56], [8.765, 0.404, 10.037], [9.815, 6.52, 10.803], [3.309, 4.565, 8.744], [6.03, 0.002, 5.626], [0.724, 1.404, 5.649], [3.948, 3.096, 10.784], [4.159, 2.58, 22.228], [5.909, 3.697, 22.51], [0.662, 5.107, 22.028], [5.902, 5.068, 23.979], [0.66, 3.721, 18.604], [7.638, -0.016, 19.859], [7.646, 5.393, 19.926], [7.662, 1.114, 23.619], [7.659, 10.357, 22.037], [7.544, 1.494, 18.405], [2.408, 10.318, 23.991], [5.879, 2.629, 18.878], [7.656, 7.831, 22.22], [5.882, 9.277, 20.3], [2.401, 9.172, 20.373], [0.672, 9.353, 18.249], [2.465, 7.861, 18.663], [4.164, 0.102, 19.9], [0.742, 5.277, 19.936], [2.611, 2.77, 18.382], [4.147, 5.108, 22.028], [9.242, 2.844, 18.595], [9.412, 3.696, 22.512], [9.406, 5.07, 23.98], [2.238, 1.161, 19.654], [5.918, 3.984, 20.423], [9.414, 10.318, 23.989], [5.909, 10.318, 23.992], [5.906, 8.948, 22.52], [4.184, 5.366, 19.886], [4.156, 10.356, 22.036], [2.448, 6.457, 20.202], [0.661, 2.581, 22.23], [4.152, 6.359, 23.613], [2.409, 3.698, 22.516], [0.694, -0.062, 19.972], [0.661, 10.358, 22.032], [0.655, 7.832, 22.223], [5.913, 2.261, 24.039], [2.401, 7.511, 24.043], [9.219, 3.892, 20.319], [6.017, 6.51, 19.825], [5.904, 1.243, 20.318], [4.16, 1.111, 23.619], [7.388, 4.045, 18.313], [8.107, 6.305, 17.882], [8.749, 5.704, 15.182], [2.412, 2.26, 24.046], [5.907, 7.508, 24.041], [9.36, 6.453, 20.138], [7.684, 9.021, 18.475], [7.654, 6.361, 23.608], [4.064, 6.705, 18.285], [7.652, 5.107, 22.024], [5.737, 8.051, 18.318], [9.407, 8.949, 22.516], [0.661, 1.11, 23.62], [9.68, 1.153, 19.59], [0.712, 6.68, 18.457], [9.42, 7.832, 18.572], [7.663, 2.582, 22.226], [9.402, 7.511, 24.04], [5.853, 8.109, 16.458], [2.499, 3.974, 20.358], [2.405, 8.949, 22.516], [4.154, 7.832, 22.229], [2.192, 2.534, 16.58], [4.282, 4.008, 18.375], [2.406, 5.069, 23.99], [9.41, 2.261, 24.046], [9.443, 9.188, 20.35], [0.655, 6.363, 23.613], [4.077, 9.278, 18.404], [9.792, 8.01, 16.546], [8.023, 4.926, 16.683], [3.73, 0.005, 15.847], [0.742, 8.948, 16.356], [10.732, 2.175, 14.769], [4.347, 1.454, 18.314], [6.669, 4.638, 15.514], [0.906, 5.415, 15.985], [4.292, 6.107, 15.5], [7.88, 8.584, 14.864], [0.724, -0.348, 15.183], [2.219, 8.035, 16.578], [9.215, 3.582, 16.702], [0.072, 3.042, 10.647]]}, "run_times": ["melt and quench of 2 cells with the learned potential PET-MAD, 64 runs (159 atoms): 2,054 to 6,371 s each on 4 vCPUs (AMD EPYC, Intel Xeon).", "r²SCAN relaxation, 125 runs (159 atoms): 105 to 773 s each on 16 vCPUs (AMD EPYC, Intel Xeon).", "HSE06 single point, 4 runs (159 atoms): 440 to 1,208 s each on 16 vCPUs (AMD EPYC, Intel Xeon)."]}